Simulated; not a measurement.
{"formula": "FePt6Sn", "space_group": "P4/mmm", "property": "altermagnetism and spin splitting", "method": {"name": "r²SCAN", "program": "dft", "known_error": "Its classing of a given order agreed with a second analysis for all 137 antiferromagnets in our tests, so it is as sure as the calculated order and structure."}, "notes": ["In the calculated order, spins are opposed in half of the Fe–Fe pairs at 3.95 Å and in all at 5.58 Å. The real crystal's pattern can be another.", "The values leave out spin–orbit coupling.", "The remaining notes are on the crystal's structure and ground state.", "r²SCAN puts the magnetic metals Cr, Fe and Co too low in energy beside many of their compounds, so one that has been made can seem unstable, most of all where that element is among its competing phases.", "r²SCAN can give a metal moments that are too large, or that the real one lacks, and can choose the wrong order."], "structure": {"cell": {"a": 3.948, "c": 7.952}, "sites": [["Fe", "1a", 0, 0, 0], ["Pt", "1c", 0.5, 0.5, 0], ["Pt", "1d", 0.5, 0.5, 0.5], ["Pt", "4i", 0, 0.5, 0.2387], ["Sn", "1b", 0, 0, 0.5]], "relaxed_in": "r²SCAN", "starting_structure": "a calculated one from the Alexandria database"}, "values": {"is_altermagnet": false, "largest_spin_moment_within_a_sphere_μB": 3.67}, "ground_state": {"method": "r²SCAN", "program": "dft", "energy_above_hull_meV_per_atom": 8, "magnetic_order": "antiferromagnetic"}, "notes_on_the_results": {"notes": ["It isn't an altermagnet, since a translation takes one spin's atoms to the other's, which makes the two spins' bands the same at every k-point. None of the orders that were searched is one."]}}